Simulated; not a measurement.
{"formula": "Pa2PuO6", "space_group": "P-3m1", "property": "band gap", "method": {"name": "HSE06, without phonons or spin–orbit coupling", "program": "dft"}, "notes": ["HSE06 exaggerates a metal's splitting of the spins, and can make a half-metal of one that really has no such gap, or no moments.", "The calculation keeps the crystal's symmetry, so it could miss a gap that needs orbitals or charges to order, or atoms to pair.", "The remaining notes are on the crystal's structure and ground state.", "Few compounds of Pa have been made, so a missing competing phase is likelier than usual.", "A partly filled 5f shell has several states in r²SCAN, and a calculation can end in one that is up to 0.1 eV per atom above the lowest, with another gap and another ranking of the magnetic orders.", "The ground state's moments on protactinium and plutonium are the spins alone, without the orbital moments that spin–orbit coupling brings. The real moments on protactinium and plutonium, and their order, may be quite different, or they may vanish.", "r²SCAN can give a metal moments that are too large, or that the real one lacks, and can choose the wrong order."], "caution": "Some of these results are doubtful; see the notes after them.", "structure": {"cell": {"a": 3.884, "c": 9.375}, "sites": [["Pa", "2d", "1/3", "2/3", 0.3312], ["Pu", "1a", 0, 0, 0], ["O", "2c", 0, 0, 0.2652], ["O", "2d", "1/3", "2/3", 0.0983], ["O", "2d", "1/3", "2/3", 0.5819]], "relaxed_in": "r²SCAN", "starting_structure": "a calculated one from the Alexandria database"}, "values": {"band_gap_eV": 0.0, "gap_of_one_spin_eV": 5.46}, "ground_state": {"method": "r²SCAN", "program": "dft", "energy_above_hull_meV_per_atom": 3, "band_gap_eV": 0.0, "band_gap_with_spin_orbit_eV": 0.0, "magnetic_order": "ferromagnetic", "kind_of_order_is_decided_in_this_method": false}, "notes_on_the_results": {"notes": ["It is a half-metal in HSE06: the minority spin has a gap of 5.46 eV, with the Fermi level about 4.6 eV above the gap's lower edge.", "HSE06's state is the lower of two that were found with the d or f orbitals filled differently, by 2 meV per atom.", "In r²SCAN it is a half-metal too.", "The remaining notes are on the crystal's structure and ground state.", "The magnetic order is undecided, since the lowest states are too close to rank with confidence.", "A distortion to a lower symmetry strains the crystal by up to 0.4%, which is averaged out in the structure that is given.", "r²SCAN puts the filled 5f levels of protactinium and plutonium too high and the empty ones too low, which can close a gap, and then makes its magnetic order unreliable. Such salts are usually insulators, so the real crystal may well have a gap."], "on_the_method": {"known_error": "In our tests HSE06 and r²SCAN disagreed on which magnets are half-metals, as on Co₂MnSi and Co₂FeSi, and we have no test of one spin's gap against measurement."}}, "run_times": {"this_property": ["HSE06 single point with band energies, 2 runs (9 atoms, 144 k-points, bands at 15 k-points, spin-polarised): 8.3 to 11 min each on 16 vCPUs.", "PBEsol+U single point, 3 runs (9 atoms, 30 k-points, spin-polarised): 20 to 31 s each on 4 vCPUs (Intel Xeon), summing to 76 s.", "PBEsol+U search for the lowest filling of the orbitals (9 atoms, 30 k-points, spin-polarised, light settings): 2.4 min on 4 vCPUs (Intel Xeon).", "Together these used 5.3 vCPU-hours."]}}